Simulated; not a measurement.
{"formula": "ZrAu4", "space_group": "I4/m", "property": "plasma frequency and Fermi velocity", "method": {"name": "r²SCAN", "program": "The DFT code and BoltzTraP2 26.3.1", "known_error": "In our tests on 28 metals, its plasma frequencies missed the measured ones by 13% in the median and were mostly too high, most of all in the magnets Fe and FeSn, at 1.7 and 2.6 times the measured."}, "notes": ["BoltzTraP2 interpolated the bands from 352 irreducible k-points. The sums over the Fermi surface are at 300 K, without spin–orbit coupling. The plasma frequency is Drude's, unscreened. All electrons are taken to have one mean free path λ, which isn't calculated. Correlations that make electrons heavier are left out."], "caution": "The crystal's structure or ground state is in some doubt; see the notes after the results.", "structure": {"cell": {"a": 6.62, "c": 4.116}, "sites": [["Zr", "2a", 0, 0, 0], ["Au", "8h", 0.2036, 0.3953, 0]], "relaxed_in": "r²SCAN", "starting_structure": "a guess, made by putting other elements into another crystal's structure, and relaxing or resizing it with learned potentials"}, "values": {"plasma_frequency_eV": 3.72, "rms_fermi_velocity_1e5_m_per_s": 5.7, "resistivity_times_mean_free_path_1e-16_ohm_m2": 22.2, "lowest_plasma_frequency_eV": 3.26, "highest_plasma_frequency_eV": 4.49, "resistivity_times_mean_free_path_along_best_axis_1e-16_ohm_m2": 15.5, "resistivity_times_mean_free_path_along_worst_axis_1e-16_ohm_m2": 28.4}, "ground_state": {"method": "r²SCAN", "program": "dft", "energy_above_hull_meV_per_atom": 14, "magnetic_order": "none"}, "notes_on_the_results": {"notes": ["The plasma frequency is 3.26 eV in the ab plane and 4.49 along c, with a root mean square of 3.72. On their own k-mesh, these sums have 0.29 states per eV and atom at the Fermi level.", "The resistivity times λ is 28.4 × 10⁻¹⁶ Ω m² in the ab plane and 15.5 along c, with a harmonic mean of 22.2.", "The remaining notes are on the crystal's structure and ground state.", "The crystal lies 14 meV per atom above another structure of this formula, one from the Materials Project in space group Pnma."]}, "run_times": {"this_property": ["r²SCAN single point with band energies, 3 runs (5 atoms, 500 k-points): from 29 s (bands at 352 k-points) to 35 s (bands at 320 k-points) on 4 vCPUs (Intel Xeon), summing to 95 s.", "BoltzTraP2, band interpolation and Boltzmann transport, 2 runs (5 atoms, 4 bands): 6 s (125 irreducible k-points) and 6 s (352 irreducible k-points) on 4 vCPUs (AMD EPYC).", "Together these used 7.1 vCPU-minutes."]}}